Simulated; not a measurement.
{"material": "In₀.₁₈₇₅Ga₀.₈₁₂₅N/Al₀.₂₅Ga₀.₇₅N on GaN(0001)", "family": "junctions of wurtzite nitrides and oxides", "design": {"substrate": "GaN", "face": "0001", "first": "In0.1875Ga0.8125N", "second": "Al0.25Ga0.75N"}, "junction": "In₀.₁₈₇₅Ga₀.₈₁₂₅N/Al₀.₂₅Ga₀.₇₅N on GaN(0001)", "substrate": "GaN", "face": "0001", "method": "VASP 6.6.1, with our DFT code for larger cells. Each layer is strained to the substrate's lattice and relaxed in r²SCAN+rVV10. Its band edges are HSE06's, plus the shift that spin–orbit coupling gives the valence edge in r²SCAN. In the first layer, the runs without and with the coupling were repeated with a tighter solver, and the shift is from those. A superlattice of the two, relaxed in r²SCAN, lines them up. An alloy's conduction edge is the centre of its lowest unfolded valley. For the first layer, our DFT code then relaxed the small cell and several random ones of 256 atoms in r²SCAN+rVV10, under the same strain, and calculated their levels in HSE06. The random cells' mean edges take the place of the small cell's. They are lined up with that cell by the mean potential at their atoms. The two programs' energies are matched at the small cell's highest filled and lowest empty levels, and our DFT code's unfolded weights are scaled to match VASP's in the small cell. The superlattice, the spin–orbit shift and the structures that are shown are the small cell's.", "check_against_measurements": {"summary": "Against ten measured wurtzite junctions, all with GaN or ZnO as one side, changes in the barrier for holes were worse than predicting none. That comes from ScAlN on GaN, which missed a second-hand value (Jin et al., 2020, as quoted by Lonergan et al., 2026) by 0.79 eV. Our DFT code gives the same barrier within 0.01, and the cause is unchecked. Scandium was left out of these rules after that was seen. The other nine missed by 0.07 on average, where their measured barriers average only 0.11 and none is over 0.25, so they miss the bar too. Of four barriers for electrons, two came out at about half the measured value, and one at over twice it. Larger barriers are unchecked, and the gaps weren't scored.", "properties": {"barrier for electrons": {"bar": "missed, with only four measured junctions against the six needed, which were 0.18 eV off on barriers that average 0.33", "least_change_taken_as_resolved": "0.35 eV"}, "barrier for holes": {"bar": "missed, with an error in a change of 0.25 eV, or 0.09 without one junction with scandium, where predicting no change has 0.17 and the bar is half of that", "least_change_taken_as_resolved": "0.35 eV"}}, "failed": {"barrier for holes, counting one junction with scandium, which was then left out of the family": "an error in a change of 0.25 eV, against a bar of 0.09 and 0.17 for predicting no change"}}, "limits": "The atoms are at rest and the interfaces abrupt. Each layer is taken as coherent and uniform, whether or not it could be grown so. This method's gaps are mostly too small, by up to about 0.3 eV in cubic III–V compounds, 0.5 in cubic II–VI ones and 0.9 in ZnO, so it can close a narrow gap that is really open. On this polar face the layers' polarisation gives them fields. The barriers are the steps at the interfaces, without those. In the first layer, the small cell lines indium up in a chain, which tends to lift and split its top valence levels. That is why the edges are from larger cells. The splitting and the structures that are shown, the superlattice's too, have the chain, and aren't the random alloy's. The random cells' standard errors are only from the scatter between them, and their edges aren't known to have converged with their size. The alloy of the second layer has only its small cell. An alloy's small cell can split its top valence bands without any strain, which lifts its valence edge. The small cell also mixes the valleys, so the conduction edge can lie 0.3 eV or more above the cell's lowest level, and is then uncertain by about 0.1. The line-up is the mean over two cuts of the alloy's cell, of which the first is shown. The check against measurements was made without the larger cells or the tighter solver, so it doesn't test those steps.", "definition": "A barrier is the step in energy that a carrier meets in passing from the first layer into the second, as the mean of the superlattice's two interfaces. For electrons it is the second layer's conduction edge less the first's, and for holes the first layer's valence edge less the second's.", "barriers_eV": {"HSE06": {"electrons": 0.791, "holes": 0.377}, "HSE06 with spin–orbit coupling": {"electrons": 0.791, "holes": 0.374}}, "alignment_as_calculated": "of type I, with both carriers in the first layer", "fields_along_0001_in_the_superlattices_layers_MV_per_cm": [-2.8, 3.4], "first_layer": {"material": "In0.1875Ga0.8125N", "cell": "one special quasirandom structure of 32 atoms, and 6 random cells of 256 for its edges", "unstrained_a_by_Vegards_law_A": 3.25, "mean_strain_in_plane_percent": -2.09, "strain_along_growth_axis_percent": 1.33, "mean_tensile_stress_in_plane_GPa": -8.6, "mean_bond_lengths_A": {"Ga–N": 1.942, "In–N": 2.092}, "band_gap_eV": {"HSE06": 2.516, "HSE06 with spin–orbit coupling": 2.517}, "standard_errors_of_the_random_cells_mean_eV": {"valence_edge": 0.007, "conduction_edge": 0.005, "gap": 0.012}, "small_cells_HSE06_valleys_above_its_own_conduction_edge_eV": {"Γ": [0.0], "U": [2.42, 2.39, 2.42], "K": [3.28], "M": [3.66, 3.71, 3.66]}, "small_cells_r2SCAN_splitting_of_top_two_valence_bands_by_strain_and_its_low_symmetry_eV": 0.085, "small_cells_own_highest_level_above_the_valence_edge_eV": 0.098, "structure_before_relaxing": {"cell_A": [[6.364, 0.0, 0.0], [-3.182, 5.511, 0.0], [0.0, 0.0, 10.697]], "symbols": ["In", "N", "Ga", "N", "Ga", "N", "Ga", "N", "Ga", "N", "Ga", "N", "Ga", "N", "Ga", "N", "In", "N", "Ga", "N", "Ga", "N", "Ga", "N", "Ga", "N", "In", "N", "Ga", "N", "Ga", "N"], "positions_A": [[0.0, 1.837, 1.337], [0.0, 1.837, 3.343], [1.591, 0.919, 4.011], [1.591, 0.919, 0.669], [0.0, 1.837, 6.686], [0.0, 1.837, 8.691], [1.591, 0.919, 9.36], [1.591, 0.919, 6.017], [-1.591, 4.593, 1.337], [-1.591, 4.593, 3.343], [0.0, 3.674, 4.011], [0.0, 3.674, 0.669], [-1.591, 4.593, 6.686], [-1.591, 4.593, 8.691], [0.0, 3.674, 9.36], [0.0, 3.674, 6.017], [3.182, 1.837, 1.337], [3.182, 1.837, 3.343], [4.773, 0.919, 4.011], [4.773, 0.919, 0.669], [3.182, 1.837, 6.686], [3.182, 1.837, 8.691], [4.773, 0.919, 9.36], [4.773, 0.919, 6.017], [1.591, 4.593, 1.337], [1.591, 4.593, 3.343], [3.182, 3.674, 4.011], [3.182, 3.674, 0.669], [1.591, 4.593, 6.686], [1.591, 4.593, 8.691], [3.182, 3.674, 9.36], [3.182, 3.674, 6.017]]}, "structure_after_relaxing": {"cell_A": [[6.364, 0.0, 0.0], [-3.182, 5.511, 0.0], [0.0, 0.0, 10.703]], "symbols": ["In", "N", "Ga", "N", "Ga", "N", "Ga", "N", "Ga", "N", "Ga", "N", "Ga", "N", "Ga", "N", "In", "N", "Ga", "N", "Ga", "N", "Ga", "N", "Ga", "N", "In", "N", "Ga", "N", "Ga", "N"], "positions_A": [[0.0, 1.831, 1.398], [0.0, 1.836, 3.53], [1.601, 0.894, 4.103], [1.576, 0.82, 0.508], [0.0, 1.843, 6.684], [0.0, 1.848, 8.648], [1.583, 0.909, 9.303], [1.594, 0.901, 6.061], [-1.578, 4.608, 1.277], [-1.497, 4.659, 3.253], [-0.0, 3.713, 4.037], [0.0, 3.76, 0.583], [-1.575, 4.587, 6.746], [-1.583, 4.582, 8.679], [-0.0, 3.677, 9.344], [-0.0, 3.688, 6.012], [3.182, 1.819, 1.348], [3.182, 1.734, 3.46], [4.763, 0.894, 4.103], [4.788, 0.82, 0.508], [3.182, 1.821, 6.741], [3.182, 1.839, 8.692], [4.781, 0.909, 9.303], [4.77, 0.901, 6.061], [1.578, 4.608, 1.277], [1.497, 4.659, 3.253], [3.182, 3.716, 4.077], [3.182, 3.776, 0.601], [1.575, 4.587, 6.746], [1.583, 4.582, 8.679], [3.182, 3.687, 9.339], [3.182, 3.674, 6.189]]}}, "second_layer": {"material": "Al0.25Ga0.75N", "cell": "one special quasirandom structure of 32 atoms", "unstrained_a_by_Vegards_law_A": 3.162, "mean_strain_in_plane_percent": 0.63, "strain_along_growth_axis_percent": -0.18, "mean_tensile_stress_in_plane_GPa": 3.1, "mean_bond_lengths_A": {"Al–N": 1.901, "Ga–N": 1.952}, "band_gap_eV": {"HSE06": 3.684, "HSE06 with spin–orbit coupling": 3.683}, "HSE06_valleys_above_conduction_edge_eV": {"Γ": [0.0], "U": [1.89, 1.89, 1.88], "K": [2.65], "M": [2.69, 2.66, 2.66]}, "r2SCAN_splitting_of_top_two_valence_bands_by_strain_and_the_cells_low_symmetry_eV": 0.035, "structure_before_relaxing": {"cell_A": [[6.364, 0.0, 0.0], [-3.182, 5.511, 0.0], [0.0, 0.0, 10.217]], "symbols": ["Al", "N", "Ga", "N", "Ga", "N", "Ga", "N", "Ga", "N", "Al", "N", "Ga", "N", "Ga", "N", "Ga", "N", "Ga", "N", "Al", "N", "Ga", "N", "Ga", "N", "Ga", "N", "Al", "N", "Ga", "N"], "positions_A": [[0.0, 1.837, 1.277], [0.0, 1.837, 3.193], [1.591, 0.919, 3.831], [1.591, 0.919, 0.639], [0.0, 1.837, 6.386], [0.0, 1.837, 8.302], [1.591, 0.919, 8.94], [1.591, 0.919, 5.747], [-1.591, 4.593, 1.277], [-1.591, 4.593, 3.193], [0.0, 3.674, 3.831], [0.0, 3.674, 0.639], [-1.591, 4.593, 6.386], [-1.591, 4.593, 8.302], [0.0, 3.674, 8.94], [0.0, 3.674, 5.747], [3.182, 1.837, 1.277], [3.182, 1.837, 3.193], [4.773, 0.919, 3.831], [4.773, 0.919, 0.639], [3.182, 1.837, 6.386], [3.182, 1.837, 8.302], [4.773, 0.919, 8.94], [4.773, 0.919, 5.747], [1.591, 4.593, 1.277], [1.591, 4.593, 3.193], [3.182, 3.674, 3.831], [3.182, 3.674, 0.639], [1.591, 4.593, 6.386], [1.591, 4.593, 8.302], [3.182, 3.674, 8.94], [3.182, 3.674, 5.747]]}, "structure_after_relaxing": {"cell_A": [[6.364, 0.0, 0.0], [-3.182, 5.511, 0.0], [0.0, 0.0, 10.238]], "symbols": ["Al", "N", "Ga", "N", "Ga", "N", "Ga", "N", "Ga", "N", "Al", "N", "Ga", "N", "Ga", "N", "Ga", "N", "Ga", "N", "Al", "N", "Ga", "N", "Ga", "N", "Ga", "N", "Al", "N", "Ga", "N"], "positions_A": [[-0.002, 1.839, 1.278], [-0.004, 1.877, 3.183], [1.586, 0.923, 3.83], [1.555, 0.938, 0.673], [0.0, 1.843, 6.38], [-0.0, 1.839, 8.323], [1.593, 0.923, 8.95], [1.625, 0.94, 5.781], [-1.59, 4.59, 1.278], [-1.56, 4.571, 3.239], [0.001, 3.669, 3.828], [0.002, 3.634, 0.667], [-1.582, 4.59, 6.378], [-1.586, 4.593, 8.329], [0.007, 3.675, 8.951], [0.037, 3.692, 5.725], [3.183, 1.837, 1.269], [3.184, 1.839, 3.212], [4.776, 0.92, 3.839], [4.809, 0.936, 0.664], [3.184, 1.836, 6.385], [3.182, 1.833, 8.281], [4.771, 0.915, 8.94], [4.74, 0.9, 5.8], [1.589, 4.593, 1.28], [1.558, 4.574, 3.233], [3.179, 3.674, 3.85], [3.179, 3.676, 0.641], [1.586, 4.591, 6.372], [1.585, 4.593, 8.271], [3.175, 3.673, 8.927], [3.148, 3.654, 5.81]]}}, "superlattice_before_relaxing": {"cell_A": [[6.364, 0.0, 0.0], [-3.182, 5.511, 0.0], [0.0, 0.0, 31.411]], "symbols": ["In", "N", "Ga", "N", "Ga", "N", "Ga", "N", "Ga", "N", "Ga", "N", "Ga", "N", "Ga", "N", "In", "N", "Ga", "N", "Ga", "N", "Ga", "N", "Ga", "N", "In", "N", "Ga", "N", "Ga", "N", "In", "N", "Ga", "N", "Ga", "N", "Ga", "N", "In", "N", "Ga", "N", "Ga", "N", "In", "N", "Al", "N", "Ga", "N", "Ga", "N", "Ga", "N", "Ga", "N", "Al", "N", "Ga", "N", "Ga", "N", "Ga", "N", "Ga", "N", "Al", "N", "Ga", "N", "Ga", "N", "Ga", "N", "Al", "N", "Ga", "N", "Al", "N", "Ga", "N", "Ga", "N", "Al", "N", "Ga", "N", "Ga", "N", "Ga", "N", "Ga", "N"], "positions_A": [[0.0, 1.831, 1.398], [0.0, 1.836, 3.53], [1.601, 0.894, 4.103], [1.576, 0.82, 0.508], [0.0, 1.843, 6.684], [0.0, 1.848, 8.648], [1.583, 0.909, 9.303], [1.594, 0.901, 6.061], [-1.578, 4.608, 1.277], [-1.497, 4.659, 3.253], [-0.0, 3.713, 4.037], [0.0, 3.76, 0.583], [-1.575, 4.587, 6.746], [-1.583, 4.582, 8.679], [-0.0, 3.677, 9.344], [0.0, 3.688, 6.012], [3.182, 1.819, 1.348], [3.182, 1.734, 3.46], [4.763, 0.894, 4.103], [4.788, 0.82, 0.508], [3.182, 1.821, 6.741], [3.182, 1.839, 8.692], [4.781, 0.909, 9.303], [4.77, 0.901, 6.061], [1.578, 4.608, 1.277], [1.497, 4.659, 3.253], [3.182, 3.716, 4.077], [3.182, 3.776, 0.601], [1.575, 4.587, 6.746], [1.583, 4.582, 8.679], [3.182, 3.687, 9.339], [3.182, 3.674, 6.189], [0.0, 1.831, 12.101], [0.0, 1.836, 14.233], [1.601, 0.894, 14.806], [1.576, 0.82, 11.211], [-1.578, 4.608, 11.979], [-1.497, 4.659, 13.956], [-0.0, 3.713, 14.74], [0.0, 3.76, 11.286], [3.182, 1.819, 12.05], [3.182, 1.734, 14.162], [4.763, 0.894, 14.806], [4.788, 0.82, 11.211], [1.578, 4.608, 11.979], [1.497, 4.659, 13.956], [3.182, 3.716, 14.78], [3.182, 3.776, 11.304], [-0.002, 1.839, 17.332], [-0.004, 1.877, 19.237], [1.586, 0.923, 19.884], [1.555, 0.938, 16.727], [0.0, 1.843, 22.434], [-0.0, 1.839, 24.377], [1.593, 0.923, 25.004], [1.625, 0.94, 21.835], [-1.59, 4.59, 17.332], [-1.56, 4.571, 19.293], [0.001, 3.669, 19.882], [0.002, 3.634, 16.721], [-1.582, 4.59, 22.432], [-1.586, 4.593, 24.383], [0.007, 3.675, 25.005], [0.037, 3.692, 21.779], [3.183, 1.837, 17.323], [3.184, 1.839, 19.266], [4.776, 0.92, 19.893], [4.809, 0.936, 16.718], [3.184, 1.836, 22.439], [3.182, 1.833, 24.335], [4.771, 0.915, 24.994], [4.74, 0.9, 21.854], [1.589, 4.593, 17.334], [1.558, 4.574, 19.287], [3.179, 3.674, 19.904], [3.179, 3.676, 16.695], [1.586, 4.591, 22.426], [1.585, 4.593, 24.325], [3.175, 3.673, 24.981], [3.148, 3.654, 21.864], [-0.002, 1.839, 27.569], [-0.004, 1.877, 29.475], [1.586, 0.923, 30.122], [1.555, 0.938, 26.964], [-1.59, 4.59, 27.57], [-1.56, 4.571, 29.531], [0.001, 3.669, 30.12], [0.002, 3.634, 26.959], [3.183, 1.837, 27.561], [3.184, 1.839, 29.504], [4.776, 0.92, 30.131], [4.809, 0.936, 26.956], [1.589, 4.593, 27.572], [1.558, 4.574, 29.525], [3.179, 3.674, 30.142], [3.179, 3.676, 26.933]]}, "superlattice_after_relaxing": {"cell_A": [[6.364, 0.0, 0.0], [-3.182, 5.511, 0.0], [0.0, 0.0, 31.411]], "symbols": ["In", "N", "Ga", "N", "Ga", "N", "Ga", "N", "Ga", "N", "Ga", "N", "Ga", "N", "Ga", "N", "In", "N", "Ga", "N", "Ga", "N", "Ga", "N", "Ga", "N", "In", "N", "Ga", "N", "Ga", "N", "In", "N", "Ga", "N", "Ga", "N", "Ga", "N", "In", "N", "Ga", "N", "Ga", "N", "In", "N", "Al", "N", "Ga", "N", "Ga", "N", "Ga", "N", "Ga", "N", "Al", "N", "Ga", "N", "Ga", "N", "Ga", "N", "Ga", "N", "Al", "N", "Ga", "N", "Ga", "N", "Ga", "N", "Al", "N", "Ga", "N", "Al", "N", "Ga", "N", "Ga", "N", "Al", "N", "Ga", "N", "Ga", "N", "Ga", "N", "Ga", "N"], "positions_A": [[0.0, 1.847, 1.424], [-0.0, 1.838, 3.556], [1.601, 0.894, 4.119], [1.574, 0.821, 0.567], [-0.0, 1.842, 6.688], [-0.0, 1.847, 8.649], [1.584, 0.907, 9.289], [1.593, 0.899, 6.075], [-1.567, 4.605, 1.311], [-1.491, 4.658, 3.284], [-0.0, 3.711, 4.062], [-0.001, 3.764, 0.573], [-1.576, 4.586, 6.747], [-1.584, 4.581, 8.678], [-0.0, 3.678, 9.329], [-0.0, 3.686, 6.031], [3.181, 1.818, 1.387], [3.182, 1.736, 3.495], [4.763, 0.894, 4.118], [4.789, 0.821, 0.569], [3.182, 1.821, 6.739], [3.182, 1.838, 8.69], [4.78, 0.907, 9.289], [4.771, 0.899, 6.075], [1.566, 4.605, 1.311], [1.49, 4.658, 3.284], [3.182, 3.721, 4.087], [3.182, 3.781, 0.673], [1.576, 4.586, 6.747], [1.583, 4.581, 8.678], [3.182, 3.686, 9.327], [3.182, 3.674, 6.199], [-0.0, 1.832, 12.065], [0.0, 1.837, 14.192], [1.595, 0.894, 14.767], [1.578, 0.818, 11.195], [-1.577, 4.607, 11.955], [-1.493, 4.66, 13.93], [-0.0, 3.709, 14.704], [-0.0, 3.762, 11.269], [3.182, 1.816, 12.025], [3.181, 1.732, 14.14], [4.768, 0.895, 14.765], [4.786, 0.818, 11.196], [1.576, 4.607, 11.956], [1.493, 4.659, 13.93], [3.182, 3.718, 14.729], [3.182, 3.775, 11.293], [-0.001, 1.84, 17.317], [-0.003, 1.882, 19.226], [1.582, 0.926, 19.903], [1.555, 0.918, 16.726], [-0.0, 1.841, 22.446], [0.0, 1.838, 24.374], [1.595, 0.924, 25.002], [1.623, 0.942, 21.84], [-1.572, 4.59, 17.386], [-1.55, 4.572, 19.326], [0.002, 3.664, 19.909], [-0.001, 3.645, 16.682], [-1.583, 4.59, 22.435], [-1.586, 4.596, 24.373], [0.008, 3.677, 24.994], [0.037, 3.687, 21.79], [3.183, 1.816, 17.351], [3.184, 1.828, 19.283], [4.78, 0.923, 19.912], [4.809, 0.919, 16.722], [3.184, 1.836, 22.443], [3.183, 1.833, 24.327], [4.77, 0.916, 24.992], [4.742, 0.901, 21.858], [1.572, 4.591, 17.381], [1.548, 4.575, 19.317], [3.178, 3.669, 19.914], [3.182, 3.679, 16.842], [1.586, 4.591, 22.429], [1.587, 4.596, 24.315], [3.175, 3.673, 24.971], [3.147, 3.652, 21.864], [-0.001, 1.846, 27.55], [-0.001, 1.891, 29.442], [1.579, 0.912, 30.074], [1.557, 0.941, 26.95], [-1.589, 4.588, 27.545], [-1.559, 4.566, 29.484], [-0.001, 3.681, 30.094], [0.003, 3.636, 26.931], [3.183, 1.845, 27.556], [3.183, 1.853, 29.495], [4.785, 0.913, 30.076], [4.807, 0.938, 26.944], [1.589, 4.589, 27.551], [1.558, 4.566, 29.487], [3.182, 3.696, 30.132], [3.179, 3.677, 26.908]]}, "run_times": ["r²SCAN+rVV10 relaxation of the 32-atom cell in our DFT code (32 atoms): 26 s on 16 vCPUs (AMD EPYC).", "HSE06 levels of the 32-atom cell in our DFT code (32 atoms): 38 s on 16 vCPUs (AMD EPYC).", "r²SCAN+rVV10 relaxation of a random cell of 256 atoms in our DFT code, 6 runs (256 atoms): 182 to 248 s each on 32 vCPUs (AMD EPYC, Intel Xeon).", "HSE06 levels of a random cell of 256 atoms in our DFT code, 6 runs (256 atoms): 16 to 20 s each on one H200."]}